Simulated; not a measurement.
{"material": "amorphous Hf₀.₈La₀.₂O₁.₉ on In₂AsP", "family": "amorphous insulators on silicon, germanium and other cubic channels", "design": {"channel": "In2AsP", "host": "Hf", "guest": "La", "share": 0.2, "nitrogen": 0}, "what": "one cell of amorphous Hf₀.₈La₀.₂O₁.₉", "formula": "Hf24La6O57", "method": "Quenched from the melt with the learned potential PET-MAD, which also gave the vibrations, and relaxed with its cell in r²SCAN (our DFT code). The gap with vibrations is from one snapshot, so its difference from the gap at rest is noisy. A gap is at Γ. It passes over one filled level for every 20 anions, and up to as many empty ones that are spread over fewer than ten atoms. The optical permittivity is from r²SCAN in VASP.", "check_against_measurements": {"summary": "This method failed its check, against internal photoemission from one group on 12 channels and photoemission from seven groups on silicon. Between channels, a change in the insulator's conduction edge over the channel's valence edge was 0.68 eV off (root mean square), where 0.5 was allowed and predicting no change gives 0.70. A change of insulator was 0.69 eV off for electrons, against 0.64, and 0.87 for holes, against 0.92. Without silica, both were about twice as far off as predicting no change. Against internal photoemission, the conduction edges of insulators other than silica lay 0.5 eV too low on silicon, on average, and 0.5 eV too high on germanium. Barriers for holes were 0.7 eV too high on average, and Al₂O₃'s and HfO₂'s on silicon 0.9 to 2.3 eV too high. Nine of the alloy channels weren't compared, SiGe among them. The channel's gap, which the barrier for electrons subtracts, is unchecked, as are the density, the permittivity and the bonds.", "properties": {}}, "caveats": ["By our own rule, a cell is partly crystallised if its cations' strongest Bragg peak is over half a perfect crystal's. Glassy ones have 0.15 to 0.4 of it, and some lie between.", "The hybrid's gaps of these glasses can miss those of real films by about 2 eV either way. Silica's is 9.9 eV against a measured 8.9 (Afanas'ev and Stesmans, 2000)."], "quench_ps": 13.8, "partly_crystallised": false, "density_g_cm3": 8.404, "optical_permittivity_zz": 4.137, "gap_ev": {"r2scan": 4.371, "hse06": 5.421, "dielectric_dependent_pbe0": 6.098, "dielectric_dependent_pbe0_with_vibrations": 5.846}, "cations": {"Hf": {"anions_around": 6.167, "median_bond_angstrom": 2.087}, "La": {"anions_around": 8.5, "median_bond_angstrom": 2.575}}, "largest_force_left_ev_angstrom": 0.011, "structure_from_learned_potential": {"lattice_angstrom": [[10.612, 0.0, 0.0], [0.0, 10.612, 0.0], [0.0, 0.0, 10.612]], "sites_fractional": [["Hf", 0.0481, 0.8118, 0.563], ["O", 0.7245, 0.5079, 0.6347], ["O", 0.3673, 0.6981, 0.3178], ["Hf", 0.3031, 0.3434, 0.6875], ["O", 0.8905, 0.7002, 0.5927], ["O", 0.0082, 0.6927, 0.2343], ["O", 0.4801, 0.9979, 0.3165], ["O", 0.9732, 0.112, 0.1379], ["Hf", 0.709, 0.6725, 0.5423], ["O", 0.292, 0.4764, 0.5259], ["O", 0.4966, 0.3372, 0.6049], ["La", 0.5457, 0.229, 0.2157], ["Hf", 0.4932, 0.8995, 0.7245], ["O", 0.5827, 0.0579, 0.7896], ["La", 0.9531, 0.1042, 0.4185], ["O", 0.6824, 0.405, 0.1603], ["O", 0.3803, 0.4588, 0.8181], ["Hf", 0.691, 0.3791, 0.9592], ["Hf", 0.4623, 0.1288, 0.9212], ["O", 0.6301, 0.3679, 0.3933], ["Hf", 0.2576, 0.8386, 0.9225], ["Hf", 0.622, 0.9755, 0.4535], ["O", 0.8409, 0.863, 0.1076], ["O", 0.4266, 0.7115, 0.6692], ["O", 0.7932, 0.6294, 0.1341], ["Hf", 0.6859, 0.3258, 0.5777], ["O", 0.8587, 0.3174, 0.4479], ["O", 0.92, 0.0816, 0.6328], ["O", 0.9506, 0.186, 0.8542], ["Hf", 0.9752, 0.2926, 0.0077], ["O", 0.6747, 0.8029, 0.3727], ["O", 0.2979, 0.9103, 0.7546], ["Hf", 0.7893, 0.1095, 0.7621], ["O", 0.3225, 0.2041, 0.8255], ["O", 0.8824, 0.6952, 0.9046], ["La", 0.5604, 0.6086, 0.2482], ["O", 0.3535, 0.6758, 0.952], ["Hf", 0.791, 0.051, 0.1081], ["O", 0.5193, 0.5877, 0.47], ["O", 0.5984, 0.0518, 0.0744], ["O", 0.6482, 0.8512, 0.6041], ["Hf", 0.9675, 0.867, 0.9208], ["Hf", 0.812, 0.4255, 0.3002], ["O", 0.1213, 0.3645, 0.7071], ["O", 0.5178, 0.2945, 0.9919], ["Hf", 0.4611, 0.9302, 0.1414], ["O", 0.7856, 0.5963, 0.3756], ["O", 0.6152, 0.5594, 0.9509], ["Hf", 0.9898, 0.5809, 0.0669], ["O", 0.2599, 0.1922, 0.5785], ["O", 0.5766, 0.7855, 0.1144], ["O", 0.3645, 0.1129, 0.1002], ["O", 0.4248, 0.9334, 0.945], ["O", 0.7826, 0.2262, 0.0339], ["O", 0.9331, 0.8805, 0.4073], ["O", 0.7173, 0.2868, 0.7746], ["O", 0.1575, 0.2523, 0.0553], ["La", 0.1258, 0.0924, 0.7354], ["Hf", 0.1995, 0.726, 0.2344], ["O", 0.0984, 0.7425, 0.9984], ["O", 0.4486, 0.9762, 0.5494], ["Hf", 0.4742, 0.6176, 0.8288], ["Hf", 0.7118, 0.7295, 0.9873], ["O", 0.8651, 0.4471, 0.9404], ["O", 0.5985, 0.7726, 0.8378], ["Hf", 0.3174, 0.6618, 0.518], ["Hf", 0.3059, 0.0693, 0.4505], ["O", 0.0881, 0.4645, 0.9481], ["O", 0.1713, 0.7532, 0.4228], ["Hf", 0.8453, 0.7709, 0.2802], ["O", 0.809, 0.9776, 0.9064], ["O", 0.7443, 0.0598, 0.2952], ["O", 0.4249, 0.4327, 0.2376], ["O", 0.2691, 0.8803, 0.1347], ["O", 0.3974, 0.2241, 0.3795], ["La", 0.2935, 0.4247, 0.034], ["O", 0.9539, 0.4131, 0.1756], ["O", 0.1722, 0.078, 0.3106], ["O", 0.1433, 0.9818, 0.5371], ["Hf", 0.1723, 0.0806, 0.1248], ["La", 0.9906, 0.5281, 0.7353], ["Hf", 0.4389, 0.4018, 0.4304], ["O", 0.1559, 0.6675, 0.6405], ["O", 0.0302, 0.8726, 0.7512], ["O", 0.126, 0.9854, 0.9577], ["O", 0.1841, 0.5614, 0.1545], ["O", 0.6914, 0.1268, 0.5573]]}, "structure_after_r2scan": {"lattice_angstrom": [[10.517, -0.03, -0.06], [-0.03, 10.822, -0.017], [-0.06, -0.017, 10.468]], "sites_fractional": [["Hf", 0.053, 0.814, 0.5636], ["O", 0.7276, 0.5106, 0.6383], ["O", 0.3635, 0.6873, 0.309], ["Hf", 0.2988, 0.3457, 0.6834], ["O", 0.8888, 0.7079, 0.5898], ["O", 0.0062, 0.6799, 0.2506], ["O", 0.4838, 0.9981, 0.3162], ["O", 0.9736, 0.1183, 0.1404], ["Hf", 0.7051, 0.6745, 0.5443], ["O", 0.2901, 0.4744, 0.5196], ["O", 0.495, 0.3388, 0.6038], ["La", 0.5506, 0.2252, 0.2161], ["Hf", 0.4951, 0.8999, 0.7259], ["O", 0.586, 0.0568, 0.7925], ["La", 0.9563, 0.1023, 0.4207], ["O", 0.6858, 0.4047, 0.1606], ["O", 0.3796, 0.4594, 0.816], ["Hf", 0.6876, 0.3794, 0.96], ["Hf", 0.4598, 0.129, 0.9196], ["O", 0.6307, 0.3674, 0.3927], ["Hf", 0.2529, 0.8423, 0.9177], ["Hf", 0.6266, 0.9766, 0.4552], ["O", 0.8435, 0.8629, 0.1101], ["O", 0.426, 0.7135, 0.6618], ["O", 0.7926, 0.6292, 0.1354], ["Hf", 0.686, 0.3285, 0.5813], ["O", 0.8607, 0.3208, 0.458], ["O", 0.9186, 0.06, 0.6385], ["O", 0.9505, 0.1958, 0.8489], ["Hf", 0.9732, 0.2943, 0.0094], ["O", 0.6759, 0.802, 0.3749], ["O", 0.2997, 0.9136, 0.7491], ["Hf", 0.7879, 0.111, 0.7618], ["O", 0.3203, 0.2069, 0.8233], ["O", 0.8823, 0.6937, 0.9032], ["La", 0.5609, 0.6049, 0.2445], ["O", 0.3435, 0.6803, 0.9398], ["Hf", 0.7941, 0.0502, 0.1057], ["O", 0.519, 0.5845, 0.4679], ["O", 0.6005, 0.0504, 0.0732], ["O", 0.6508, 0.8548, 0.6061], ["Hf", 0.9664, 0.8612, 0.9258], ["Hf", 0.8131, 0.4261, 0.308], ["O", 0.118, 0.3718, 0.7032], ["O", 0.5168, 0.2906, 0.9911], ["Hf", 0.4648, 0.9286, 0.1395], ["O", 0.7802, 0.5947, 0.378], ["O", 0.6077, 0.5574, 0.9518], ["Hf", 0.9891, 0.5762, 0.0729], ["O", 0.2533, 0.1945, 0.5764], ["O", 0.5771, 0.7841, 0.1125], ["O", 0.3658, 0.1119, 0.0981], ["O", 0.4236, 0.934, 0.9414], ["O", 0.7797, 0.2251, 0.0333], ["O", 0.9378, 0.8835, 0.4043], ["O", 0.7161, 0.2878, 0.7754], ["O", 0.1581, 0.2535, 0.056], ["La", 0.1255, 0.0918, 0.7392], ["Hf", 0.1947, 0.7284, 0.2277], ["O", 0.0945, 0.7504, 0.0228], ["O", 0.4536, 0.9828, 0.5518], ["Hf", 0.4678, 0.6186, 0.8225], ["Hf", 0.7093, 0.7202, 0.986], ["O", 0.8614, 0.4482, 0.9437], ["O", 0.5972, 0.7683, 0.8357], ["Hf", 0.3157, 0.6584, 0.5097], ["Hf", 0.3074, 0.071, 0.4534], ["O", 0.0846, 0.4646, 0.9486], ["O", 0.1805, 0.7697, 0.4201], ["Hf", 0.8467, 0.7694, 0.283], ["O", 0.8201, 0.9833, 0.9066], ["O", 0.7481, 0.0599, 0.2969], ["O", 0.4253, 0.4284, 0.2318], ["O", 0.2732, 0.8822, 0.1343], ["O", 0.3987, 0.2224, 0.3785], ["La", 0.2926, 0.424, 0.033], ["O", 0.9542, 0.413, 0.1808], ["O", 0.1722, 0.0781, 0.3118], ["O", 0.1426, 0.9851, 0.54], ["Hf", 0.1734, 0.0838, 0.1246], ["La", 0.9827, 0.5284, 0.7293], ["Hf", 0.437, 0.3996, 0.4261], ["O", 0.1535, 0.6617, 0.6285], ["O", 0.0526, 0.856, 0.763], ["O", 0.1231, 0.9872, 0.9604], ["O", 0.1824, 0.5618, 0.1535], ["O", 0.6944, 0.1311, 0.5595]]}, "run_times": ["r²SCAN and HSE06 on the channel's crystal in our DFT code (8 atoms): 118 s on 16 vCPUs (AMD EPYC).", "melt, quench and vibrations of the glass with PET-MAD, 6 runs (87 atoms): 775 to 842 s each on 4 vCPUs (Intel Xeon).", "r²SCAN relaxation of the glass in our DFT code, 6 runs (87 atoms): 113 to 552 s each on 16 vCPUs (AMD EPYC, Intel Xeon).", "levels of the glass in our DFT code, once with HSE06 and twice with dielectric-dependent PBE0, 6 runs (87 atoms): 281 to 565 s each on 16 vCPUs (AMD EPYC).", "melt and quench of the insulator on the channel with PET-MAD, 10 runs (245 atoms): 1,143 to 1,489 s each on 16 vCPUs (AMD EPYC).", "r²SCAN relaxation of the stack in our DFT code, 10 runs (245 atoms): 342 to 859 s each on 16 vCPUs (AMD EPYC, Intel Xeon)."]}